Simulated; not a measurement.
{"formula": "C4H10N16O8", "space_group": "P-1", "property": "electric field gradients and quadrupole couplings", "method": {"name": "r²SCAN+rVV10", "program": "dft", "known_error": "In our tests on 74 crystals, 83 quadrupole couplings of various elements lay typically 10% from the measured ones, and within 25% four times in five, though small ones can be far off."}, "notes": ["The gradients are for atoms at rest. Vzz is the tensor's principal value of largest size. A coupling is the size of eQVzz/h, for the isotope's tabulated quadrupole moment Q (Stone, IAEA, INDC(NDS)-0833, 2021). A site's number counts its element's sites in the structure's order.", "Our tests had no ²H, and no ¹⁴N in a molecule. Where water or a CH₃, NH₃ or NH₄ group turns, a measured coupling is an average, and can be far smaller.", "The remaining notes are on the crystal's structure and ground state.", "In a crystal of molecules, the gap in r²SCAN+rVV10 was typically 35 to 45% narrower than by G₀W₀ in our tests."], "caution": "Some of these results are doubtful; see the notes after them.", "values": {"sites": {"C1": {"Vzz_1e21_V_per_m2": -1.54, "asymmetry": 0.71}, "C2": {"Vzz_1e21_V_per_m2": 1.29, "asymmetry": 0.72}, "H1": {"Vzz_1e21_V_per_m2": 2.88, "asymmetry": 0.2, "isotope": "2H", "quadrupole_coupling_size_MHz": 0.199, "highest_NQR_line_MHz": 0.159}, "H2": {"Vzz_1e21_V_per_m2": 3.37, "asymmetry": 0.18, "isotope": "2H", "quadrupole_coupling_size_MHz": 0.233, "highest_NQR_line_MHz": 0.186}, "H3": {"Vzz_1e21_V_per_m2": 3.47, "asymmetry": 0.15, "isotope": "2H", "quadrupole_coupling_size_MHz": 0.24, "highest_NQR_line_MHz": 0.189}, "H4": {"Vzz_1e21_V_per_m2": 3.37, "asymmetry": 0.16, "isotope": "2H", "quadrupole_coupling_size_MHz": 0.233, "highest_NQR_line_MHz": 0.184}, "H5": {"Vzz_1e21_V_per_m2": 3.29, "asymmetry": 0.18, "isotope": "2H", "quadrupole_coupling_size_MHz": 0.227, "highest_NQR_line_MHz": 0.181}, "O1": {"Vzz_1e21_V_per_m2": 21.6, "asymmetry": 0.82, "isotope": "17O", "quadrupole_coupling_size_MHz": 13.3, "highest_NQR_line_MHz": 3.64}, "O2": {"Vzz_1e21_V_per_m2": -21.5, "asymmetry": 0.89, "isotope": "17O", "quadrupole_coupling_size_MHz": 13.3, "highest_NQR_line_MHz": 3.59}, "O3": {"Vzz_1e21_V_per_m2": -21.0, "asymmetry": 0.93, "isotope": "17O", "quadrupole_coupling_size_MHz": 13.0, "highest_NQR_line_MHz": 3.47}, "O4": {"Vzz_1e21_V_per_m2": -21.1, "asymmetry": 0.92, "isotope": "17O", "quadrupole_coupling_size_MHz": 13.1, "highest_NQR_line_MHz": 3.5}, "N1": {"Vzz_1e21_V_per_m2": -7.91, "asymmetry": 0.75, "Vzz_axis": "at 89° to the line to its nearest atom, an H", "isotope": "14N", "quadrupole_coupling_size_MHz": 3.91, "highest_NQR_line_MHz": 3.66}, "N2": {"Vzz_1e21_V_per_m2": 11.0, "asymmetry": 0.24, "Vzz_axis": "at 32° to its shortest bond (to N)", "isotope": "14N", "quadrupole_coupling_size_MHz": 5.45, "highest_NQR_line_MHz": 4.42}, "N3": {"Vzz_1e21_V_per_m2": 0.75, "asymmetry": 0.89, "Vzz_axis": "at 19° to its shortest bond (to O)", "isotope": "14N", "quadrupole_coupling_size_MHz": 0.372, "highest_NQR_line_MHz": 0.362}, "N4": {"Vzz_1e21_V_per_m2": -8.54, "asymmetry": 0.94, "Vzz_axis": "at 35° to its shortest bond (to C)", "isotope": "14N", "quadrupole_coupling_size_MHz": 4.22, "highest_NQR_line_MHz": 4.16}, "N5": {"Vzz_1e21_V_per_m2": -9.38, "asymmetry": 0.31, "Vzz_axis": "at 89° to its shortest bond (to C)", "isotope": "14N", "quadrupole_coupling_size_MHz": 4.64, "highest_NQR_line_MHz": 3.83}, "N6": {"Vzz_1e21_V_per_m2": 0.74, "asymmetry": 0.96, "Vzz_axis": "towards a neighbouring O", "isotope": "14N", "quadrupole_coupling_size_MHz": 0.365, "highest_NQR_line_MHz": 0.362}, "N7": {"Vzz_1e21_V_per_m2": -8.1, "asymmetry": 0.44, "Vzz_axis": "at 82° to the line to its nearest atom, an H", "isotope": "14N", "quadrupole_coupling_size_MHz": 4.0, "highest_NQR_line_MHz": 3.44}, "N8": {"Vzz_1e21_V_per_m2": -12.6, "asymmetry": 0.91, "Vzz_axis": "at 64° to the line to its nearest atom, an H", "isotope": "14N", "quadrupole_coupling_size_MHz": 6.24, "highest_NQR_line_MHz": 6.1}}}, "structure": {"cell": {"a": 6.423, "b": 7.584, "c": 8.376, "alpha": 97.59, "beta": 106.58, "gamma": 111.45}, "sites": [["C", "2i", 0.0277, 0.0429, 0.0892], ["C", "2i", 0.231, 0.1723, 0.3667], ["H", "2i", 0.0616, 0.7885, 0.5936], ["H", "2i", 0.3992, 0.9235, 0.1595], ["H", "2i", 0.4073, 0.3309, 0.618], ["H", "2i", 0.439, 0.7693, 0.4745], ["H", "2i", 0.4758, 0.8466, 0.8524], ["O", "2i", 0.1068, 0.748, 0.3839], ["O", "2i", 0.2388, 0.5021, 0.6972], ["O", "2i", 0.2769, 0.473, 0.1675], ["O", "2i", 0.4153, 0.669, 0.0202], ["N", "2i", 0.0123, 0.169, 0.3235], ["N", "2i", 0.0809, 0.3698, 0.8918], ["N", "2i", 0.0789, 0.3841, 0.7325], ["N", "2i", 0.1163, 0.9119, 0.8491], ["N", "2i", 0.2442, 0.0905, 0.2184], ["N", "2i", 0.2713, 0.5136, 0.0292], ["N", "2i", 0.4027, 0.2346, 0.5196], ["N", "2i", 0.4482, 0.0668, 0.2172]], "relaxed_in": "r²SCAN+rVV10", "starting_structure": "a measured one from the Crystallography Open Database"}, "ground_state": {"method": "r²SCAN+rVV10", "program": "dft", "energy_above_hull_meV_per_atom": 557, "magnetic_order": "none"}, "notes_on_the_results": {"notes": ["By Löwdin's projections, N2's p orbital along the axis of Vzz holds 0.89 electrons, and the two across it 1.41 each on average; N5's p orbital along the axis of Vzz holds 1.53 electrons, and the two across it 1.13 each on average; N8's p orbital along the axis of Vzz holds 1.79 electrons, and the two across it 1.16 each on average. These counts move charge from anions to cations, so they compare only between sites with like neighbours, and to about 0.03 electron. In our tests such counts followed large changes of a gradient, but not always those of about 10%.", "Where the asymmetry is near 1, Vzz's sign and axis say little."]}, "run_times": {"this_property": ["r²SCAN+rVV10 single point with electric field gradients (38 atoms, 120 k-points): 11 s on 16 vCPUs (AMD EPYC).", "r²SCAN+rVV10 single point (38 atoms, 120 k-points): 34 s on 16 vCPUs (Intel Xeon).", "Together these used 12 vCPU-minutes."]}}